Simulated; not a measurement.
{"material": "Nb(110) on S-ended Ti₂SC(0001) (211 MAX structure)", "family": "metal films on conducting carbides and nitrides", "design": {"metal": "Nb(110)", "substrate": "Ti2SC(0001):S"}, "interface": "Nb(110) on S-ended Ti₂SC(0001) (211 MAX structure)", "metal_structure": "bcc", "model": "A clean film on a clean face, at 0 K. It is strained to a common cell with at least six of its atoms to a layer, and never to a smaller one or a multiple of that, even where the two lattices match, so it usually meets the face at many different sites. The work of adhesion is the work to part them, or twice the metal's surface energy if that is less. The contact angle follows from it by the Young–Dupré equation.", "method": "r²SCAN+rVV10 with PAW at 450 eV, in the DFT code. The learned potential PET-MAD searched for the face's reconstruction and the film's placing, and DFT relaxed the lowest that it found, with the ceramic's lower half held and the film's outer layers rigid. There is no dipole correction. Each material's crystal and surface energy, and an insulator's band edges, were calculated once beforehand, and aren't among this design's timed runs.", "check_against_measurements": {"summary": "The work of adhesion was compared with published wetting, mostly read at second hand (Samsonov 1980, Xiao 1996, Nicholas 1998, Frage 2002, and others). Nearly all is of liquid drops, whose works were divided by 0.78, the median ratio of the liquids' measured tensions to the calculated surface energies. Only six pairs on these crystals were scored, too few for a verdict. Changes between Ag, Cu, Co and Ni on TiN were 0.89 J/m² off, against 1.68 for predicting none. The one change of substrate was 2.7 J/m² off, against a single doubtful angle for Co on ZrN, so the least change is supported only for a change of metal. On TiN and TiC, Ag, Cu, Co and Sn came out 0.5 to 1.2 J/m² too high. Pairs that reacted in the laboratory or were disputed were left out, though some are allowed here, such as Co on TiC. The angle was not scored, and the height is unchecked. Those six are all on the rock salt structure. Two that were found later, Cu on Mo₂C and Ag on Ti₂SnC, were missed by 0.1 and 0.2 J/m². The second was calculated to wet fully, so its value is just twice silver's surface energy. The other structures are unchecked, as are films of Sb, Bi and compounds.", "properties": {"work of adhesion": {"bar": "missed, with an error in a change of 1.30 J/m² where at most 0.45 was allowed, on 4 independent changes where 8 were needed", "least_change_taken_as_resolved": "1.5 J/m²"}}}, "warnings": ["This face's ending names its highest atoms, or an ionic crystal's highest cation, which needn't make up its whole outer plane."], "work_of_adhesion_J_per_m2": 3.4, "work_to_part_J_per_m2": 3.4, "work_to_part_before_sides_relax_J_per_m2": 3.98, "work_to_part_by_PET_MAD_J_per_m2": 2.91, "contact_angle_degrees": 68, "metal_surface_energy_J_per_m2": 2.48, "ceramic_surface_energy_mean_of_both_faces_J_per_m2": 2.76, "first_layer_above_highest_ceramic_atom_angstrom": 1.99, "first_layer_to_nearest_ceramic_atom": {"Nb–S": {"least_angstrom": 2.43, "mean_angstrom": 2.49}, "Nb–Ti": {"least_angstrom": 3.6, "mean_angstrom": 3.96}, "Nb–C": {"least_angstrom": 4.91, "mean_angstrom": 5.06}}, "in_the_top_angstrom_of_a_cell_of_the_bare_face": "1 S", "area_angstrom2": 44.2, "film_principal_strains": [-0.0104, -0.0304], "angle_as_laid_between_film_shortest_in_plane_bond_and_face_shortest_repeat_degrees": 19.1, "k_mesh": [5, 3, 1], "crystals": ["Ti₂SC is indexed in P63/mmc, with a = 3.195 Å, c = 11.201 Å, as DFT relaxed it. It started from the Crystallography Open Database's entry 9008971, which PET-MAD relaxed first."], "structure_relaxed_by_PET_MAD": {"cell_angstrom": [[4.793, -2.767, 0.0], [1.598, 8.302, 0.0], [0.0, 0.0, 29.837]], "elements": ["S", "S", "S", "S", "S", "Ti", "Ti", "Ti", "Ti", "Ti", "C", "C", "C", "C", "C", "Ti", "Ti", "Ti", "Ti", "Ti", "S", "S", "S", "S", "S", "Ti", "Ti", "Ti", "Ti", "Ti", "C", "C", "C", "C", "C", "Ti", "Ti", "Ti", "Ti", "Ti", "Nb", "Nb", "Nb", "Nb", "Nb", "Nb", "Nb", "Nb", "Nb", "Nb", "Nb", "Nb", "Nb", "Nb", "Nb", "Nb", "Nb", "Nb", "Nb", "Nb", "Nb", "Nb", "Nb", "Nb"], "positions_angstrom": [[1.537, 4.626, 15.121], [4.842, -0.961, 14.949], [3.209, 1.808, 14.934], [4.765, 4.679, 15.14], [3.204, 7.4, 14.884], [4.791, 0.908, 13.342], [4.791, 6.47, 13.328], [1.616, 0.913, 13.297], [3.189, 3.691, 13.361], [1.597, 6.473, 13.35], [3.184, 5.536, 12.201], [1.61, 2.78, 12.185], [4.782, 2.771, 12.208], [6.389, 5.526, 12.172], [3.212, -0.007, 12.161], [1.594, 4.62, 11.077], [4.802, -0.922, 11.057], [3.204, 1.852, 11.063], [4.784, 4.611, 11.074], [1.596, -0.93, 11.057], [4.793, 0.922, 9.363], [3.196, -1.845, 9.363], [1.598, 0.922, 9.363], [3.196, 3.69, 9.363], [1.598, 6.457, 9.363], [1.598, 4.612, 7.686], [4.793, -0.922, 7.686], [3.196, 1.845, 7.686], [4.793, 4.612, 7.686], [1.598, -0.922, 7.686], [3.195, 5.535, 6.503], [1.598, 2.768, 6.503], [4.793, 2.768, 6.503], [4.793, -2.767, 6.503], [3.195, 0.0, 6.503], [4.793, 0.923, 5.5], [3.195, -1.844, 5.5], [1.597, 0.923, 5.5], [3.195, 3.69, 5.5], [1.597, 6.458, 5.5], [5.436, 3.342, 17.174], [4.767, 0.653, 16.908], [5.842, 6.147, 17.078], [7.824, 1.95, 17.123], [7.176, -0.78, 17.23], [8.25, 4.759, 17.286], [6.803, 4.041, 19.579], [6.272, 1.276, 19.515], [5.729, -1.474, 19.564], [4.425, 5.452, 19.569], [3.89, 2.682, 19.539], [3.379, -0.061, 19.561], [5.351, 3.372, 22.007], [4.818, 0.605, 22.007], [5.884, 6.14, 22.007], [7.748, 1.988, 22.007], [7.215, -0.779, 22.007], [8.28, 4.756, 22.007], [6.816, 4.064, 24.337], [6.283, 1.297, 24.337], [5.75, -1.471, 24.337], [4.419, 5.448, 24.337], [3.886, 2.68, 24.337], [3.354, -0.087, 24.337]]}, "structure_relaxed_by_DFT": {"cell_angstrom": [[4.793, -2.767, 0.0], [1.598, 8.302, 0.0], [0.0, 0.0, 29.837]], "elements": ["S", "S", "S", "S", "S", "Ti", "Ti", "Ti", "Ti", "Ti", "C", "C", "C", "C", "C", "Ti", "Ti", "Ti", "Ti", "Ti", "S", "S", "S", "S", "S", "Ti", "Ti", "Ti", "Ti", "Ti", "C", "C", "C", "C", "C", "Ti", "Ti", "Ti", "Ti", "Ti", "Nb", "Nb", "Nb", "Nb", "Nb", "Nb", "Nb", "Nb", "Nb", "Nb", "Nb", "Nb", "Nb", "Nb", "Nb", "Nb", "Nb", "Nb", "Nb", "Nb", "Nb", "Nb", "Nb", "Nb"], "positions_angstrom": [[1.526, 4.632, 15.092], [4.836, -0.948, 14.914], [3.198, 1.822, 14.884], [4.758, 4.68, 15.094], [3.18, 7.391, 14.837], [4.772, 0.906, 13.302], [4.782, 6.48, 13.291], [1.606, 0.913, 13.27], [3.182, 3.685, 13.304], [1.587, 6.471, 13.301], [3.178, 5.538, 12.186], [1.602, 2.776, 12.172], [4.774, 2.774, 12.19], [6.381, 5.528, 12.163], [3.201, -0.005, 12.145], [1.584, 4.621, 11.075], [4.8, -0.924, 11.056], [3.195, 1.847, 11.058], [4.778, 4.613, 11.071], [1.595, -0.927, 11.054], [4.793, 0.922, 9.363], [3.196, -1.845, 9.363], [1.598, 0.922, 9.363], [3.196, 3.69, 9.363], [1.598, 6.457, 9.363], [1.598, 4.612, 7.686], [4.793, -0.922, 7.686], [3.196, 1.845, 7.686], [4.793, 4.612, 7.686], [1.598, -0.922, 7.686], [3.195, 5.535, 6.503], [1.598, 2.768, 6.503], [4.793, 2.768, 6.503], [4.793, -2.767, 6.503], [3.195, 0.0, 6.503], [4.793, 0.923, 5.5], [3.195, -1.844, 5.5], [1.597, 0.923, 5.5], [3.195, 3.69, 5.5], [1.597, 6.458, 5.5], [5.458, 3.341, 17.104], [4.835, 0.653, 16.888], [5.859, 6.138, 17.006], [7.846, 1.937, 17.057], [7.238, -0.785, 17.191], [8.303, 4.763, 17.259], [6.845, 4.052, 19.518], [6.319, 1.275, 19.489], [5.754, -1.484, 19.515], [4.448, 5.436, 19.504], [3.917, 2.668, 19.494], [3.382, -0.073, 19.526], [5.364, 3.361, 21.876], [4.832, 0.594, 21.876], [5.897, 6.129, 21.876], [7.761, 1.978, 21.876], [7.228, -0.79, 21.876], [8.293, 4.745, 21.876], [6.829, 4.053, 24.206], [6.296, 1.286, 24.206], [5.764, -1.482, 24.206], [4.432, 5.437, 24.206], [3.9, 2.669, 24.206], [3.367, -0.098, 24.206]]}, "run_times": ["search of a film's placings with PET-MAD (64 atoms): 47 s on 16 vCPUs (AMD EPYC).", "r²SCAN+rVV10 relaxation of a slab, 5 runs (24 to 64 atoms): 28 to 147 s each on 16 vCPUs (AMD EPYC)."]}